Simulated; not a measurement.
{"formula": "Mn4O7F", "space_group": "Pc", "property": "band gap", "method": {"name": "HSE06, without phonons or spin–orbit coupling", "program": "dft", "known_error": "In our tests on 44 magnetic insulators of 3d metals, HSE06 missed the measured gap, mostly an edge of absorption, by 0.7 eV on average, and was usually too wide."}, "notes": ["HSE06 can hold up moments and open a false gap in a compound that is really a metal, as many with one d electron or a mixed valence are.", "Coordinates of k are in the reciprocal axes of the conventional cell.", "The remaining notes are on the crystal's structure and ground state.", "r²SCAN+U can choose the wrong magnetic order, or give one to a crystal that really has none."], "caution": "The crystal's structure or ground state is in some doubt; see the notes after the results.", "values": {"band_gap_eV": 0.26, "gap_type": "direct", "valence_top_at": "zone-boundary point k = (0.5, 0, 0)", "conduction_bottom_at": "zone-boundary point k = (0.5, 0, 0)", "least_direct_gap_eV": 0.26, "sizes_of_the_largest_moments_within_atomic_spheres_μB": {"Mn": 3.24}}, "structure": {"cell": {"a": 4.87, "b": 8.792, "c": 5.382, "beta": 90.29}, "sites": [["Mn", "2a", 0, 0.1149, 0], ["Mn", "2a", -0.0004, 0.3763, 0.5434], ["Mn", "2a", 0.502, 0.1251, 0.7271], ["Mn", "2a", 0.5138, 0.3769, 0.2324], ["O", "2a", 0.1765, 0.236, 0.7642], ["O", "2a", 0.3302, 0.0035, 0.9778], ["O", "2a", 0.3366, 0.4878, 0.4909], ["O", "2a", 0.6726, 0.2555, 0.4897], ["O", "2a", 0.6788, 0.2367, 0.9835], ["O", "2a", 0.8289, 0.0066, 0.7523], ["O", "2a", 0.8364, 0.4845, 0.2729], ["F", "2a", 0.1715, 0.2484, 0.2461]], "relaxed_in": "r²SCAN+U (U = 1.7 eV on Mn)", "starting_structure": "a calculated one from the Materials Project"}, "ground_state": {"method": "r²SCAN+U", "program": "dft", "energy_above_hull_meV_per_atom": 49, "band_gap_eV": 0.0, "magnetic_order": "ferromagnetic", "kind_of_order_is_decided_in_this_method": false}, "notes_on_the_results": {"notes": ["Both edges belong to the majority spin.", "The remaining notes are on the crystal's structure and ground state.", "The magnetic order is undecided, since the lowest states are too close to rank with confidence.", "The crystal comes out as a metal with its U, which suits insulators: a U favours moments, and an order of charges or orbitals that would open a gap can be missed."]}, "run_times": {"this_property": ["HSE06 single point with band energies, 3 runs (24 atoms, 64 k-points, spin-polarised): from 2.8 min (bands at 5 k-points) to 3.5 min (bands at 8 k-points) on 16 vCPUs (AMD EPYC), summing to 9.3 min.", "PBEsol+U single point, 6 runs (24 atoms, 12 k-points, spin-polarised): 15 to 18 s each on 4 vCPUs (AMD EPYC), summing to 97 s.", "PBEsol+U search for the lowest filling of the orbitals (24 atoms, 12 k-points, spin-polarised, light settings): 38 s on 4 vCPUs (AMD EPYC).", "Together these used 2.6 vCPU-hours."]}}